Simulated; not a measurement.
{"formula": "Mn4Co4GeSi3", "space_group": "Pm", "property": "relaxed structure and formation energy", "method": {"name": "r²SCAN", "program": "dft", "known_error": "On magnetic metals in our tests, it missed measured formation enthalpies by 0.08 eV per atom and volumes by 2% on average. Its competing phases and elements may have used any of our builds. Put on one zero, their energies agreed within 0.13 meV per atom in nine of ten, but about one magnetic run in fifty ended in another state."}, "notes": ["A learned potential took the relaxation's first steps, and DFT finished it. No distortion of lower symmetry was looked for, except any that an order of spins or orbitals brings, so the crystal may be unstable against one.", "The hull is built from a list of measured and predicted phases of these elements, in the same method. Most of those were relaxed by a learned potential and then loosely by DFT, which in a few left the potential's cell as it was.", "In our tests the cohesive energies of 22 transition metals missed by 0.4 eV per atom on average, and a compound carries its elements' errors in proportion.", "The states at the Fermi level are averaged over about 0.1 eV.", "A label such as Mn1 counts that element's sites, in the structure's order.", "Our list of phases has no other structure of this formula, so none was compared.", "The relaxed crystal is itself among the listed phases, one from the Materials Project.", "r²SCAN puts the magnetic metals Cr, Fe and Co too low in energy beside many of their compounds, so one that has been made can seem unstable, most of all where that element is among its competing phases. In our tests, the formation energies of CoSb, Co₂P, Zr₂Co, HfCo₂, FeGe, FeSi and Cr₃Si lay about 0.1 to 0.2 eV per atom above measured ones, but those of Pt's alloys with Cr or Fe (CrPt₃, FePt, FePt₃ and Fe₃Pt) lay about as far below.", "r²SCAN can give a metal moments that are too large, or that the real one lacks, and can choose the wrong order.", "r²SCAN's large moments on Mn made several metals' volumes over 5% too large in our tests."], "values": {"formation_energy_eV_per_atom": -0.401, "energy_above_hull_meV_per_atom": 19, "cohesive_energy_eV_per_atom": 4.54, "band_gap_eV": 0.0, "states_at_fermi_level_per_eV_per_atom": 0.17, "unenhanced_sommerfeld_coefficient_mJ_per_K2_per_mol_of_atoms": 0.41, "density_g_per_cm3": 6.92, "volume_Å3_per_atom": 12.25, "magnetic_order": "ferromagnetic", "kind_of_order_is_decided_in_this_method": true, "net_moment_μB_per_formula_unit": 15.94, "dimensions_of_bonding": 3, "is_polar": true, "nearest_neighbours_Å": {"Co–Si": 2.24, "Co–Ge": 2.29, "Mn–Si": 2.55}, "neighbours": {"Mn1": "4 Si (2 at 2.55 and 2 at 2.57 Å), 6 Co at 2.59 to 2.82 Å, 1 Ge at 2.60 Å and 2 Mn at 2.99 and 3.04 Å", "Mn2": "5 Si (2 at 2.56, 2 at 2.57 and 1 at 2.58 Å), 6 Co at 2.62 to 2.79 Å and 4 Mn (1 at 2.99, 1 at 3.04 and 2 at 3.14 Å)", "Mn3": "3 Si (2 at 2.55 and 1 at 2.56 Å), 2 Ge at 2.58 Å, 6 Co at 2.63 to 2.78 Å and 2 Mn at 2.97 and 3.09 Å", "Mn4": "3 Si (2 at 2.55 and 1 at 2.58 Å), 2 Ge at 2.61 Å, 6 Co at 2.61 to 2.81 Å and 4 Mn (1 at 2.97, 1 at 3.09 and 2 at 3.14 Å)", "Co1 and Co2": "3 Si at 2.24 to 2.28 Å, 1 Ge at 2.32 to 2.35 Å, 6 Mn at 2.59 to 2.81 Å and 2 Co at 2.74 to 2.77 Å [distorted cuboctahedron]", "Co3": "4 Si (2 at 2.25, 1 at 2.26 and 1 at 2.27 Å), 6 Mn at 2.61 to 2.79 Å and 2 Co at 2.74 Å", "Co4": "2 Si at 2.24 Å, 2 Ge at 2.29 Å, 6 Mn at 2.70 to 2.82 Å and 2 Co at 2.77 Å", "Ge": "4 Co (2 at 2.29, 1 at 2.32 and 1 at 2.35 Å) and 5 Mn (2 at 2.58, 1 at 2.60 and 2 at 2.61 Å)", "Si1, Si2 and Si3": "4 Co at 2.24 to 2.28 Å and 5 Mn at 2.55 to 2.58 Å"}, "shortest_distances_of_other_pairs_Å": {"Si–Si": 3.38, "Ge–Si": 3.38, "Ge–Ge": 3.73}, "lowest_mixture_of_other_formulas": [{"formula": "MnCoSi", "space_group": "Pnma", "share_of_atoms": 0.5, "formation_energy_eV_per_atom": -0.463, "structure_is_from": "the Materials Project"}, {"formula": "Co2MnSi", "space_group": "Fm-3m", "share_of_atoms": 0.333, "formation_energy_eV_per_atom": -0.49, "structure_is_from": "the Materials Project"}, {"formula": "Mn5Ge3", "space_group": "P6_3/mcm", "share_of_atoms": 0.133, "formation_energy_eV_per_atom": -0.193, "structure_is_from": "the Materials Project"}, {"formula": "Ge", "share_of_atoms": 0.033}], "energy_above_that_mixture_meV_per_atom": 19}, "structure": {"cell": {"a": 5.806, "b": 3.731, "c": 6.787, "beta": 90.29}, "sites": [["Mn", "1a", 0, 0, 0], ["Mn", "1a", 0.4964, 0, 0.1201], ["Mn", "1b", 0.0368, 0.5, 0.6183], ["Mn", "1b", 0.525, 0.5, 0.4907], ["Co", "1a", 0.3425, 0, 0.75], ["Co", "1a", 0.8521, 0, 0.359], ["Co", "1b", 0.1729, 0.5, 0.2491], ["Co", "1b", 0.6667, 0.5, 0.8723], ["Ge", "1a", 0.7401, 0, 0.6865], ["Si", "1a", 0.2355, 0, 0.4264], ["Si", "1b", 0.2869, 0.5, 0.9307], ["Si", "1b", 0.7882, 0.5, 0.1854]], "relaxed_in": "r²SCAN", "before_relaxation": {"source": "a calculated one from the Materials Project", "space_group": "Pm", "cell": {"a": 5.765, "b": 3.683, "c": 6.92, "beta": 90.31}, "sites": [["Mn", "1a", 0, 0, 0], ["Mn", "1a", 0.4955, 0, 0.1254], ["Mn", "1b", 0.0571, 0.5, 0.6221], ["Mn", "1b", 0.5436, 0.5, 0.4895], ["Co", "1a", 0.3552, 0, 0.7492], ["Co", "1a", 0.8647, 0, 0.3633], ["Co", "1b", 0.1797, 0.5, 0.248], ["Co", "1b", 0.6745, 0.5, 0.8768], ["Ge", "1a", 0.7583, 0, 0.6871], ["Si", "1a", 0.2543, 0, 0.429], ["Si", "1b", 0.2881, 0.5, 0.9334], ["Si", "1b", 0.7888, 0.5, 0.1871]]}}, "notes_on_the_results": {"notes": ["The formation energy is relative to antiferromagnetic δ-Mn (lower in r²SCAN than its usual form), ferromagnetic fcc Co (lower in r²SCAN than its usual form), diamond Ge and diamond Si."]}, "run_times": {"relaxation_and_ground_state": ["r²SCAN single point, 18 runs (spin-polarised): from 42 s (12 atoms, 320 k-points, light settings) to 3.8 min (24 atoms, 294 k-points) on 4 vCPUs, summing to 32 min.", "r²SCAN single point, 7 runs (spin-polarised): from 19 s (12 atoms, 288 k-points, light settings) to 53 s (12 atoms, 600 k-points) on 16 vCPUs, summing to 4.5 min.", "r²SCAN single point, 5 runs (24 atoms, spin-polarised, light settings): from 4 s (160 k-points) to 4 s (144 k-points) on one H100 GPU, summing to 20 s.", "r²SCAN relaxation, 2 runs (spin-polarised, 6 steps): 5 s (12 atoms, 280 k-points) and 7 s (24 atoms, 140 k-points) on one H100 GPU.", "r²SCAN relaxation, 2 runs (spin-polarised): 81 s (12 atoms, 600 k-points, 4 steps) and 1.9 min (24 atoms, 140 k-points, 6 steps) on 16 vCPUs (AMD EPYC).", "r²SCAN relaxation (12 atoms, 240 k-points, spin-polarised, 8 steps): 4.0 min on 4 vCPUs (Intel Xeon Platinum 8488C).", "r²SCAN single point, 18 runs (12 atoms, 288 k-points, spin-polarised, light settings): 2.1 to 9.0 min each on 4 vCPUs, summing to 82 min.", "r²SCAN single point, 2 runs (12 atoms, 288 k-points, spin-polarised, light settings): 38 to 41 s each on one H100 GPU.", "r²SCAN single point, 7 runs (spin-polarised, light settings): from 52 s (12 atoms, 288 k-points) to 3.5 min (24 atoms, 160 k-points) on 16 vCPUs (AMD EPYC), summing to 11 min.", "r²SCAN single point with band energies (12 atoms, 600 k-points, bands at 395 k-points, spin-polarised): 2.5 min on 4 vCPUs (AMD EPYC 9R45).", "r²SCAN single point with band energies (12 atoms, 600 k-points, bands at 10 k-points, spin-polarised): 4 s on one H100 GPU.", "Together these used 13 vCPU-hours and 1.9 min of an H100."]}}